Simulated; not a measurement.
{"formula": "Ta2FeGa3", "space_group": "P6_3/mmc", "property": "plasma frequency and Fermi velocity", "method": {"name": "r²SCAN", "program": "The DFT code and BoltzTraP2 26.3.1", "known_error": "In our tests on 28 metals, its plasma frequencies missed the measured ones by 13% in the median and were mostly too high, most of all in the magnets Fe and FeSn, at 1.7 and 2.6 times the measured."}, "notes": ["BoltzTraP2 interpolated the bands from 1022 irreducible k-points. The sums over the Fermi surface are at 300 K, without spin–orbit coupling. The plasma frequency is Drude's, unscreened. All electrons are taken to have one mean free path λ, which isn't calculated. Correlations that make electrons heavier are left out.", "These are the figures of the magnetic order that is given, and can change much with that order.", "The remaining notes are on the crystal's structure and ground state.", "r²SCAN can give a metal moments that are too large, or that the real one lacks, and can choose the wrong order."], "structure": {"cell": {"a": 5.025, "c": 8.014}, "sites": [["Ta", "4f", "1/3", "2/3", 0.0643], ["Fe", "2a", 0, 0, 0], ["Ga", "6h", 0.8314, 0.6628, 0.25]], "relaxed_in": "r²SCAN", "starting_structure": "a calculated one from the Alexandria database"}, "values": {"plasma_frequency_eV": 2.45, "rms_fermi_velocity_1e5_m_per_s": 3.43, "resistivity_times_mean_free_path_1e-16_ohm_m2": 30.0, "lowest_plasma_frequency_eV": 2.42, "highest_plasma_frequency_eV": 2.5, "resistivity_times_mean_free_path_along_best_axis_1e-16_ohm_m2": 28.3, "resistivity_times_mean_free_path_along_worst_axis_1e-16_ohm_m2": 31.0}, "ground_state": {"method": "r²SCAN", "program": "dft", "energy_above_hull_meV_per_atom": 0, "magnetic_order": "antiferromagnetic"}, "notes_on_the_results": {"notes": ["The plasma frequency is 2.42 eV in the ab plane and 2.50 along c, with a root mean square of 2.45. On their own k-mesh, these sums have 0.28 states per eV and atom at the Fermi level.", "The resistivity times λ is 31.0 × 10⁻¹⁶ Ω m² in the ab plane and 28.3 along c, with a harmonic mean of 30.0."]}, "run_times": {"this_property": ["r²SCAN single point with band energies, 8 runs (12 atoms, 600 k-points, spin-polarised): from 10 s (bands at 62 k-points) to 69 s (bands at 320 k-points) on 16 vCPUs, summing to 4.3 min.", "BoltzTraP2, band interpolation and Boltzmann transport, 4 runs (12 atoms): from 4 s (10 bands, 62 irreducible k-points) to 9 s (8 bands, 1,022 irreducible k-points) on 4 vCPUs (AMD EPYC), summing to 23 s.", "Together these used 71 vCPU-minutes."]}}